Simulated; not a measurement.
{"formula": "Ag7Te2Se2", "space_group": "Cm", "property": "electric field gradients and quadrupole couplings", "method": {"name": "r²SCAN", "program": "dft", "known_error": "In our tests on 74 crystals, 83 quadrupole couplings of various elements lay typically 10% from the measured ones, and within 25% four times in five, though small ones can be far off."}, "notes": ["The gradients are for atoms at rest. Vzz is the tensor's principal value of largest size. A site's number counts its element's sites in the structure's order.", "Spin–orbit coupling is left out, which can move the gradients at and beside Te. In our tests it moved some heavy elements' by next to nothing, and Bi's in Bi₂Se₃ by over half."], "caution": "Some of these results are doubtful; see the notes after them.", "structure": {"cell": {"a": 9.354, "b": 8.956, "c": 6.345, "beta": 93.26}, "sites": [["Ag", "2a", 0, 0, 0], ["Ag", "2a", 0.1104, 0, 0.5808], ["Ag", "2a", 0.4443, 0, 0.6213], ["Ag", "4b", 0.3156, 0.2617, 0.1086], ["Ag", "4b", 0.3442, 0.3216, 0.6298], ["Te", "4b", 0.0593, 0.2677, 0.3753], ["Se", "2a", 0.2727, 0, 0.9344], ["Se", "2a", 0.719, 0, 0.8921]], "relaxed_in": "r²SCAN", "starting_structure": "a calculated one from the Alexandria database"}, "values": {"sites": {"Ag1": {"Vzz_1e21_V_per_m2": -9.12, "asymmetry": 0.05, "Vzz_axis": "towards a neighbouring Se"}, "Ag2": {"Vzz_1e21_V_per_m2": 10.6, "asymmetry": 0.11, "Vzz_axis": "at 89° to its shortest bond (to Se)"}, "Ag3": {"Vzz_1e21_V_per_m2": 7.03, "asymmetry": 0.85, "Vzz_axis": "at 85° to its shortest bond (to Se)"}, "Ag4": {"Vzz_1e21_V_per_m2": 5.96, "asymmetry": 0.36, "Vzz_axis": "at 82° to its shortest bond (to Se)"}, "Ag5": {"Vzz_1e21_V_per_m2": -9.15, "asymmetry": 0.58, "Vzz_axis": "towards a neighbouring Se"}, "Te": {"Vzz_1e21_V_per_m2": -6.49, "asymmetry": 0.69}, "Se1": {"Vzz_1e21_V_per_m2": 2.69, "asymmetry": 0.76}, "Se2": {"Vzz_1e21_V_per_m2": -7.8, "asymmetry": 0.58}}}, "ground_state": {"method": "r²SCAN", "program": "dft", "energy_above_hull_meV_per_atom": 38, "magnetic_order": "none"}, "notes_on_the_results": {"notes": ["By Löwdin's projections, Ag1's d orbitals hold 9.88 electrons, and dxy + dx²−y² − (dxz + dyz)/2 − dz² is +0.06, with z along the axis of Vzz; Ag2's d orbitals hold 9.87 electrons, and dxy + dx²−y² − (dxz + dyz)/2 − dz² is −0.01, with z along the axis of Vzz; Ag5's d orbitals hold 9.88 electrons, and dxy + dx²−y² − (dxz + dyz)/2 − dz² is +0.06, with z along the axis of Vzz. These counts move charge from anions to cations, so they compare only between sites with like neighbours, and to about 0.03 electron. A positive imbalance makes Vzz more positive, but uneven p orbitals, which aren't counted, often outweigh it.", "At Te, Se1 and Se2, a coarser mesh of k-points may change the gradient by up to a quarter, or by 0.04 × 10²¹ V/m² where it is small.", "Where the asymmetry is near 1, Vzz's sign and axis say little."]}, "run_times": {"this_property": ["r²SCAN single point with electric field gradients, 2 runs (11 atoms): 21 s (360 k-points) and 40 s (700 k-points) on 16 vCPUs (AMD EPYC).", "r²SCAN single point (11 atoms, 360 k-points): 36 s on 16 vCPUs (AMD EPYC).", "Together these used 26 vCPU-minutes."]}}